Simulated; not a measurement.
{"material": "amorphous SiO₂/largely crystalline HfO₂ with an oxide layer of Sc, at 3.6×10¹⁴ cations/cm²", "family": "thinner and thicker dipole layers between amorphous silica and largely crystalline hafnia", "design": {"dopant": "Sc", "codopant": null, "share": 50, "cations": 4}, "added_cations_1e14_per_cm2": {"Sc": 3.63}, "method": "Learned potentials made this structure. NEP89 quenched the two films, and PET-MAD relaxed them, and then, with every mass set to 25 u, melted the middle of the stack at 5000 K, held it at 3200 K for 4.5 ps, cooled it to 1400 K in 9 ps and then to 100 K, and relaxed it. r²SCAN at 500 eV (PAW, Γ point, dipole correction) then relaxed it for up to 12 steps, towards 0.12 eV/Å. Atoms tagged 0 stayed where the potentials put them, and those tagged 2 moved as one body. The undoped stacks' and crystalline oxides' values were calculated beforehand in the DFT code, with the same PAW files. A threshold shift is the vacuum step of a blank, which is the same stack with a layer of HfO₂, less this stack's. The blank's layer has as many cations as this one. What HSE06 adds to the blank is taken from a blank with eight. No cell was tested for whether bonds still join the silica to the hafnia.", "check_against_measurements": "At this dose the method failed its check. With La, Al and Y, mean shifts from the blank were 0.165 V off, where predicting no shift gives 0.166, though the three came out in the measured order. From the stack with no layer, which wasn't the check's zero, they were 0.05 V off. The measured values were interpolated or scaled from other doses, and the other elements and quantities are unchecked at this one. Measured with Sc alone, in other stacks: −0.05 V for a whole film of its oxide, with fixed charge taken out (Adachi et al., ECS Transactions 11(4), 157, 2007).", "limits": "There is no silicon channel, gate metal or fixed charge, and the layer was put at the interface by hand. The potentials have no explicit long-range electrostatics. PET-MAD's energies favour large dipoles more than r²SCAN's do, so it probably exaggerates differences between layers. The slab's free faces can set its gap. The melt's height is fixed by an assumed volume for each oxide, which the added thickness mostly repeats.", "note": "This is one small glass. Its step scatters from glass to glass by 0.6 to 1.2 V, depending on the layer, so only the mean of many is a prediction. A state's shares are as the DFT code divides it among the atoms, and another division would give other shares.", "zero_of_the_shifts": "The blank only adds HfO₂ to HfO₂, which should shift nothing, yet its vacuum step lies 0.21 ± 0.05 V from that of the stack with no layer, for an unknown cause. So the zero of these shifts is unsure by about that much, and those from the blank were mostly more negative than the measured ones. This layer's mean shift is negative from the blank and positive from the stack with no layer, so the calculation doesn't show which way it moves a threshold.", "threshold_shift_of_all_cells_V": {"mean": -0.007, "standard_error": 0.067, "cells": 128, "mean_from_the_stack_with_no_layer": 0.206}, "r2SCAN": {"vacuum_step_hafnia_less_silica_eV": -1.387, "slab_gap_eV": 4.161, "highest_filled_state_shares": {"O": 0.94, "Si": 0.01, "Hf": 0.04, "Sc": 0.01}, "lowest_empty_state_shares": {"O": 0.4, "Si": 0.0, "Hf": 0.6, "Sc": 0.0}, "threshold_shift_V": -0.184, "largest_force_left_eV_per_angstrom": 0.048, "dopants": {"Sc": {"effective_coordination_number": 4.43, "oxygen_bond_angstrom": 2.044, "share_of_its_oxygens_on_Si": 0.29, "share_of_its_oxygens_on_Hf": 0.82}}, "Si_O_Si_bridges": 44, "oxygens_on_one_Si": 8, "O_O_bonds": 0}, "structure_from_the_learned_potentials": {"cell_angstrom": [10.5, 10.5, 28.0], "elements": "O O O O O Si Si O O O O O O O Si O O Si O O O Si Si Si Si O O Si O O O Si O Si O O O O O O O Si O O O Si O Si O O Si Si O O Si O Si O O Si Si O O O Si O Si O O Si O Si Hf Hf Hf Hf Hf O O O O Hf O O Hf O Hf Hf Hf O O O O Hf O Hf O O O O O O O O O O O O O O O Hf Hf O Hf O Hf O O O Hf O Hf O O O O Hf O Hf O Hf Hf Hf O O O O O O O O O Hf O Sc Sc O O Sc O O O Sc", "tags": "1110111100111110000111101000101100000110110110000100000100101100011000012121212121222121221112221112222122112112122122121111221111112122122122111111111111", "positions_angstrom": [[1.608, 0.047, 12.894], [2.4, 7.693, 10.682], [2.24, 4.536, 10.203], [6.349, 4.383, 5.949], [6.902, 9.144, 9.177], [3.225, 7.208, 12.013], [2.867, 3.217, 10.845], [4.798, 7.193, 11.656], [3.03, 7.819, 6.301], [0.044, 4.913, 8.68], [10.374, 0.452, 10.034], [4.015, 0.922, 12.27], [7.935, 0.378, 10.809], [6.053, 1.911, 13.335], [2.079, 9.414, 13.949], [4.617, 9.996, 6.47], [5.6, 1.878, 5.955], [1.66, 4.864, 8.736], [2.139, 3.711, 7.704], [1.804, 2.201, 11.512], [7.138, 8.38, 11.653], [5.116, 2.136, 12.054], [2.479, 8.901, 9.616], [7.954, 4.515, 6.213], [6.38, 6.924, 11.354], [3.749, 8.804, 8.65], [10.024, 2.492, 7.635], [2.183, 3.877, 6.083], [5.878, 2.33, 10.621], [4.959, 3.397, 8.029], [0.588, 0.159, 16.443], [9.249, 1.415, 10.763], [3.728, 3.622, 5.653], [8.817, 10.15, 6.35], [9.662, 0.844, 5.618], [1.021, 2.878, 5.487], [1.15, 9.013, 8.648], [7.02, 5.748, 12.202], [6.504, 6.648, 9.718], [2.187, 6.271, 8.141], [5.203, 5.388, 14.33], [2.457, 0.712, 11.721], [5.723, 0.973, 8.428], [9.291, 8.638, 10.131], [2.588, 10.282, 10.437], [6.803, 7.678, 8.5], [1.872, 5.429, 5.674], [10.202, 9.527, 9.132], [5.679, 7.827, 7.331], [0.666, 8.881, 14.557], [5.149, 3.364, 6.401], [10.038, 2.383, 6.007], [9.385, 9.998, 7.851], [8.171, 4.303, 7.829], [5.798, 0.552, 6.846], [3.563, 2.268, 9.731], [9.48, 3.697, 8.577], [8.848, 3.365, 5.467], [9.327, 1.813, 12.326], [4.233, 8.568, 7.136], [7.813, 9.294, 10.506], [9.124, 2.854, 9.937], [7.244, 10.468, 6.466], [8.555, 5.945, 5.697], [9.135, 7.288, 6.416], [4.038, 3.468, 12.032], [5.093, 2.251, 9.174], [8.223, 7.359, 7.775], [0.26, 7.228, 6.594], [1.817, 6.752, 6.629], [8.934, 8.699, 5.615], [10.137, 9.693, 15.513], [1.083, 1.364, 22.097], [5.533, 4.907, 18.448], [3.677, 3.114, 21.012], [0.002, 8.547, 18.446], [8.926, 6.614, 20.988], [3.912, 3.119, 18.837], [2.561, 4.862, 20.716], [6.637, 6.637, 18.65], [7.806, 4.864, 20.704], [2.834, 3.501, 16.95], [5.048, 3.118, 22.485], [7.49, 10.108, 22.522], [6.342, 1.362, 22.108], [9.091, 10.062, 18.792], [3.678, 6.615, 21.009], [8.043, 3.339, 16.911], [8.924, 10.113, 20.988], [2.235, 3.111, 22.533], [1.882, 5.182, 18.036], [4.3, 4.892, 16.958], [2.333, 5.138, 15.532], [6.343, 4.863, 22.105], [10.292, 3.113, 22.464], [1.087, 4.861, 22.099], [6.412, 10.238, 18.606], [6.107, 0.888, 16.272], [6.86, 5.003, 16.787], [5.088, 1.37, 20.526], [5.088, 8.364, 20.525], [7.491, 6.614, 22.52], [2.233, 6.614, 22.525], [3.5, 2.845, 14.955], [7.807, 8.363, 20.701], [10.335, 1.367, 20.507], [9.394, 4.861, 16.847], [9.241, 3.12, 18.875], [10.335, 8.368, 20.509], [4.052, 8.376, 16.912], [8.085, 6.607, 14.999], [6.344, 8.361, 22.104], [8.037, 6.664, 16.912], [7.491, 3.115, 22.522], [1.087, 8.365, 22.096], [4.065, 6.64, 18.886], [3.676, 10.117, 21.008], [5.047, 10.117, 22.48], [2.698, 5.809, 12.564], [2.232, 10.114, 22.529], [2.631, 9.858, 17.243], [9.547, 6.682, 18.684], [5.137, 1.377, 18.364], [3.911, 10.083, 18.866], [10.294, 6.615, 22.463], [5.047, 6.615, 22.485], [1.56, 8.047, 17.338], [5.398, 8.304, 18.416], [3.026, 10.116, 15.083], [3.501, 4.691, 14.005], [6.828, 8.375, 16.858], [0.056, 4.71, 18.426], [8.924, 3.114, 20.989], [10.398, 1.276, 18.301], [2.559, 1.366, 20.714], [10.335, 4.862, 20.511], [3.575, 1.344, 16.982], [2.562, 8.367, 20.715], [5.085, 4.868, 20.526], [1.226, 10.221, 18.776], [10.291, 10.119, 22.462], [7.806, 1.363, 20.71], [8.82, 10.423, 14.884], [7.64, 10.2, 17.027], [1.032, 2.827, 17.703], [8.119, 1.594, 13.815], [2.99, 6.543, 17.044], [2.951, 8.3, 13.202], [7.971, 3.259, 14.874], [4.476, 1.141, 15.059], [9.403, 8.671, 16.629], [8.798, 1.436, 17.03], [6.461, 2.966, 18.246], [7.137, 5.205, 14.114]]}, "structure_after_r2SCAN": {"cell_angstrom": [10.5, 10.5, 28.0], "elements": "O O O O O Si Si O O O O O O O Si O O Si O O O Si Si Si Si O O Si O O O Si O Si O O O O O O O Si O O O Si O Si O O Si Si O O Si O Si O O Si Si O O O Si O Si O O Si O Si Hf Hf Hf Hf Hf O O O O Hf O O Hf O Hf Hf Hf O O O O Hf O Hf O O O O O O O O O O O O O O O Hf Hf O Hf O Hf O O O Hf O Hf O O O O Hf O Hf O Hf Hf Hf O O O O O O O O O Hf O Sc Sc O O Sc O O O Sc", "tags": "1110111100111110000111101000101100000110110110000100000100101100011000012121212121222121221112221112222122112112122122121111221111112122122122111111111111", "positions_angstrom": [[1.69, 0.055, 12.837], [2.396, 7.767, 10.703], [2.263, 4.56, 10.195], [6.349, 4.383, 5.949], [6.908, 9.142, 9.181], [3.259, 7.243, 11.986], [2.912, 3.258, 10.84], [4.813, 7.156, 11.586], [3.03, 7.819, 6.301], [0.044, 4.913, 8.68], [10.385, 0.456, 10.019], [4.081, 0.973, 12.236], [7.955, 0.371, 10.83], [6.112, 1.982, 13.308], [2.217, 9.464, 13.904], [4.617, 9.996, 6.47], [5.6, 1.878, 5.955], [1.66, 4.864, 8.736], [2.139, 3.711, 7.704], [1.855, 2.244, 11.515], [7.136, 8.365, 11.642], [5.174, 2.192, 12.024], [2.482, 8.944, 9.61], [7.954, 4.515, 6.213], [6.4, 6.905, 11.328], [3.749, 8.804, 8.65], [10.024, 2.492, 7.635], [2.183, 3.877, 6.083], [5.935, 2.37, 10.594], [4.959, 3.397, 8.029], [0.731, 0.234, 16.361], [9.263, 1.414, 10.75], [3.728, 3.622, 5.653], [8.817, 10.15, 6.35], [9.662, 0.844, 5.618], [1.021, 2.878, 5.487], [1.15, 9.013, 8.648], [7.06, 5.732, 12.163], [6.521, 6.63, 9.695], [2.187, 6.271, 8.141], [5.265, 5.522, 14.255], [2.523, 0.759, 11.68], [5.723, 0.973, 8.428], [9.296, 8.639, 10.132], [2.627, 10.351, 10.378], [6.803, 7.678, 8.5], [1.872, 5.429, 5.674], [10.202, 9.527, 9.132], [5.679, 7.827, 7.331], [0.819, 8.907, 14.52], [5.149, 3.364, 6.401], [10.038, 2.383, 6.007], [9.385, 9.998, 7.851], [8.171, 4.303, 7.829], [5.798, 0.552, 6.846], [3.598, 2.288, 9.74], [9.48, 3.697, 8.577], [8.848, 3.365, 5.467], [9.39, 1.832, 12.303], [4.233, 8.568, 7.136], [7.821, 9.286, 10.513], [9.115, 2.849, 9.929], [7.244, 10.468, 6.466], [8.555, 5.945, 5.697], [9.135, 7.288, 6.416], [4.101, 3.523, 12.003], [5.12, 2.262, 9.17], [8.223, 7.359, 7.775], [0.26, 7.228, 6.594], [1.817, 6.752, 6.629], [8.934, 8.699, 5.615], [10.289, 9.759, 15.433], [1.328, 1.499, 21.998], [5.74, 5.036, 18.339], [3.923, 3.25, 20.914], [0.207, 8.677, 18.355], [9.171, 6.749, 20.89], [4.124, 3.238, 18.74], [2.807, 4.998, 20.618], [6.85, 6.764, 18.527], [8.052, 5.0, 20.606], [3.018, 3.618, 16.89], [5.294, 3.254, 22.387], [7.736, 10.244, 22.424], [6.588, 1.498, 22.01], [9.301, 10.201, 18.689], [3.924, 6.751, 20.911], [8.237, 3.477, 16.82], [9.169, 10.249, 20.889], [2.48, 3.247, 22.435], [2.092, 5.29, 17.996], [4.491, 5.014, 16.872], [2.476, 5.252, 15.498], [6.588, 4.999, 22.007], [10.538, 3.249, 22.365], [1.333, 4.997, 22.0], [6.626, 10.38, 18.537], [6.277, 1.008, 16.19], [7.043, 5.128, 16.657], [5.333, 1.506, 20.428], [5.334, 8.5, 20.427], [7.737, 6.75, 22.421], [2.479, 6.75, 22.427], [3.646, 2.949, 14.9], [8.053, 8.499, 20.603], [10.58, 1.503, 20.409], [9.58, 5.007, 16.738], [9.451, 3.257, 18.771], [10.581, 8.503, 20.41], [4.247, 8.503, 16.821], [8.201, 6.742, 14.887], [6.59, 8.497, 22.005], [8.23, 6.802, 16.792], [7.736, 3.25, 22.423], [1.332, 8.5, 21.998], [4.284, 6.773, 18.788], [3.922, 10.252, 20.91], [5.292, 10.252, 22.382], [2.692, 5.858, 12.532], [2.478, 10.25, 22.431], [2.829, 9.974, 17.167], [9.76, 6.809, 18.61], [5.344, 1.499, 18.264], [4.133, 10.205, 18.771], [10.539, 6.75, 22.365], [5.292, 6.751, 22.387], [1.763, 8.16, 17.271], [5.603, 8.435, 18.315], [3.156, 10.221, 15.008], [3.586, 4.78, 13.948], [7.018, 8.522, 16.769], [0.248, 4.855, 18.322], [9.17, 3.25, 20.89], [10.588, 1.409, 18.194], [2.805, 1.502, 20.615], [10.581, 4.998, 20.412], [3.755, 1.448, 16.903], [2.808, 8.503, 20.617], [5.331, 5.004, 20.427], [1.434, 10.363, 18.679], [10.536, 10.255, 22.364], [8.052, 1.499, 20.612], [8.967, 10.488, 14.815], [7.833, 10.333, 16.957], [1.201, 2.958, 17.565], [8.202, 1.663, 13.801], [3.178, 6.659, 16.966], [3.101, 8.34, 13.191], [8.086, 3.362, 14.794], [4.617, 1.246, 14.982], [9.58, 8.741, 16.556], [8.986, 1.574, 16.916], [6.664, 3.096, 18.147], [7.213, 5.298, 14.1]]}, "run_times": ["melt and quench of 2 cells with the learned potential PET-MAD, 64 runs (154 atoms): 1,883 to 4,346 s each on 4 vCPUs (AMD EPYC, Intel Xeon).", "r²SCAN relaxation, 128 runs (154 atoms): 101 to 874 s each on 16 vCPUs (AMD EPYC, Intel Xeon).", "HSE06 single point, 4 runs (154 atoms): 328 to 434 s each on 16 vCPUs (AMD EPYC)."]}